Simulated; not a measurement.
{"material": "amorphous SiO₂/largely crystalline HfO₂ with an oxide layer of 75% Sc and 25% Ta", "family": "dipole layers between amorphous silica and largely crystalline hafnia", "design": {"dopant": "Ta", "codopant": "Sc", "share": 75}, "added_cations_1e14_per_cm2": {"Sc": 5.44, "Ta": 1.81}, "method": "Learned potentials made this structure. NEP89 quenched the two films, and PET-MAD relaxed them, and then, with every mass set to 25 u, melted the middle of the stack at 5000 K, held it at 3200 K for 4.5 ps, cooled it to 1400 K in 9 ps and then to 100 K, and relaxed it. r²SCAN at 500 eV (PAW, Γ point, dipole correction) then relaxed it for up to 12 steps, towards 0.12 eV/Å. Atoms tagged 0 stayed where the potentials put them, and those tagged 2 moved as one body. The undoped stacks' and crystalline oxides' values were calculated beforehand in the DFT code, with the same PAW files. A threshold shift is the vacuum step of a blank, which is the same stack with a layer of HfO₂, less this stack's.", "check_against_measurements": "This method missed its check: for six elements, differences between mean shifts were 0.32 V off, where 0.25 was allowed and predicting no change gives 0.44. That supports a large change's direction, and not its size. The other quantities are unchecked. Measured with Sc alone, in other stacks: −0.05 V for a whole film of its oxide, with fixed charge taken out (Adachi et al., ECS Transactions 11(4), 157, 2007).", "limits": "There is no silicon channel, gate metal or fixed charge, and the layer was put at the interface by hand. The potentials have no explicit long-range electrostatics. PET-MAD's energies favour large dipoles more than r²SCAN's do, so it probably exaggerates differences between layers. The slab's free faces can set its gap. The melt's height is fixed by an assumed volume for each oxide, which the added thickness mostly repeats.", "note": "This is one small glass. Its step scatters from glass to glass by 0.6 to 1.2 V, depending on the layer, so only the mean of many is a prediction. A state's shares are as the DFT code divides it among the atoms, and another division would give other shares.", "zero_of_the_shifts": "The blank only adds HfO₂ to HfO₂, which should shift nothing, yet its vacuum step lies 0.26 ± 0.05 V from that of the stack with no layer, for an unknown cause. So the zero of these shifts is unsure by about that much, and those from the blank were mostly more negative than the measured ones. This layer's mean shift is negative from the blank and positive from the stack with no layer, so the calculation doesn't show which way it moves a threshold.", "threshold_shift_of_all_cells_V": {"mean": -0.131, "standard_error": 0.081, "cells": 126, "mean_from_the_stack_with_no_layer": 0.129}, "r2SCAN": {"vacuum_step_hafnia_less_silica_eV": -2.017, "slab_gap_eV": 3.726, "highest_filled_state_shares": {"Si": 0.03, "O": 0.96, "Hf": 0.0, "Sc": 0.0, "Ta": 0.0}, "lowest_empty_state_shares": {"Si": 0.0, "O": 0.39, "Hf": 0.55, "Sc": 0.02, "Ta": 0.05}, "threshold_shift_V": 0.621, "largest_force_left_eV_per_angstrom": 0.278, "dopants": {"Sc": {"effective_coordination_number": 4.76, "oxygen_bond_angstrom": 2.079, "share_of_its_oxygens_on_Si": 0.35, "share_of_its_oxygens_on_Hf": 0.73}, "Ta": {"effective_coordination_number": 5.4, "oxygen_bond_angstrom": 1.966, "share_of_its_oxygens_on_Si": 0.09, "share_of_its_oxygens_on_Hf": 0.82}}, "Si_O_Si_bridges": 42, "oxygens_on_one_Si": 12, "O_O_bonds": 0}, "structure_from_the_learned_potentials": {"cell_angstrom": [10.5, 10.5, 29.0], "elements": "Si O O Si O O O O O O O O O O Si O O O O Si O Si O Si O O O Si O O Si O Si Si O O O O O Si O O Si Si Si Si Si O O O O O O Si Si O O O Si Si Si Si O O O O O O Si Si O O O O Hf O O Hf Hf O O Hf O O O O O Hf Hf O O Hf Hf O O Hf O O O O O Hf O O O Hf Hf Hf O O Hf O O O Hf O O O O O O O O Hf O Hf Hf Hf Hf O O O O O O O O Hf Hf Hf Hf O O O Sc O Sc Sc O Sc O O O O Sc Ta O O O O Sc O Ta O O O", "tags": "1001111100110100100000001010110110011001000101000001100100111100111110012212212222211111122211212111212122211212122211221122112121112212122211111111111111111111111111", "positions_angstrom": [[5.626, 5.215, 9.986], [6.033, 1.217, 6.372], [3.886, 8.082, 8.688], [5.171, 1.833, 14.238], [0.428, 1.79, 11.933], [0.537, 7.555, 12.304], [10.33, 0.493, 9.693], [7.154, 4.88, 10.322], [4.447, 2.524, 8.099], [1.002, 2.716, 5.336], [4.944, 2.156, 12.612], [8.517, 3.362, 11.905], [8.086, 0.843, 8.058], [1.59, 7.829, 9.899], [3.244, 1.565, 8.629], [6.092, 9.52, 7.905], [2.64, 3.212, 12.369], [9.304, 9.105, 8.107], [6.905, 5.936, 6.101], [1.547, 9.244, 5.939], [5.449, 5.414, 8.351], [9.769, 4.477, 8.568], [0.288, 3.91, 7.468], [2.596, 6.413, 6.062], [7.477, 8.056, 11.423], [10.462, 9.365, 5.66], [7.891, 10.226, 10.176], [6.982, 0.121, 7.075], [4.352, 0.45, 14.632], [4.661, 4.07, 10.682], [2.14, 1.703, 5.95], [0.541, 3.441, 13.955], [5.819, 8.0, 11.394], [4.805, 9.402, 8.876], [7.857, 9.764, 6.006], [8.83, 3.22, 9.129], [3.043, 8.247, 12.308], [8.753, 5.523, 7.878], [1.642, 5.239, 5.464], [3.934, 2.836, 11.454], [5.622, 3.816, 6.2], [9.032, 7.354, 6.043], [8.516, 5.862, 6.314], [8.07, 9.555, 11.609], [4.952, 2.414, 6.548], [0.218, 0.341, 11.266], [9.152, 8.893, 6.472], [4.192, 6.049, 6.043], [2.104, 0.169, 5.398], [2.278, 7.878, 5.357], [9.487, 4.816, 5.453], [3.242, 1.906, 10.246], [1.574, 9.98, 11.467], [5.515, 5.344, 6.715], [2.284, 7.912, 8.44], [5.287, 9.238, 10.44], [2.138, 6.531, 7.617], [2.01, 1.713, 7.586], [8.972, 10.426, 9.008], [1.726, 8.316, 11.439], [1.447, 2.386, 13.093], [8.552, 4.087, 10.505], [3.814, 0.082, 8.466], [1.738, 9.137, 7.543], [9.917, 5.044, 10.12], [7.311, 10.293, 12.816], [5.304, 6.606, 10.767], [3.645, 5.396, 17.214], [5.53, 8.028, 14.558], [0.465, 4.179, 5.878], [3.65, 2.209, 5.601], [5.501, 8.254, 12.956], [7.196, 10.119, 23.598], [1.948, 3.108, 23.615], [4.873, 8.426, 19.245], [1.948, 10.112, 23.603], [4.392, 6.604, 23.664], [1.641, 8.544, 19.477], [5.82, 3.108, 22.124], [9.636, 3.111, 23.661], [7.196, 3.115, 23.592], [0.575, 10.113, 22.132], [9.637, 6.615, 23.655], [6.47, 1.221, 17.538], [3.281, 7.148, 19.315], [1.128, 0.945, 17.767], [8.489, 2.495, 18.88], [3.635, 3.324, 16.938], [7.794, 2.664, 16.665], [1.948, 6.615, 23.614], [4.392, 3.102, 23.659], [0.578, 3.114, 22.14], [6.959, 4.979, 19.453], [6.067, 3.163, 20.015], [9.961, 4.862, 21.846], [3.036, 7.2, 16.593], [1.984, 8.36, 21.652], [3.214, 9.866, 19.552], [5.881, 10.104, 20.056], [3.119, 3.317, 19.052], [7.232, 8.362, 21.647], [10.182, 6.532, 18.341], [9.959, 8.364, 21.84], [8.512, 0.029, 19.669], [1.987, 4.865, 21.659], [8.49, 8.363, 23.229], [3.24, 1.355, 23.237], [6.872, 1.352, 19.504], [4.274, 8.756, 17.368], [7.234, 4.87, 21.643], [2.441, 1.35, 19.291], [4.391, 10.105, 23.662], [0.879, 6.598, 20.056], [9.637, 10.113, 23.655], [8.487, 1.363, 23.226], [7.231, 1.363, 21.64], [9.739, 5.757, 14.259], [5.81, 6.532, 19.985], [9.96, 1.366, 21.842], [4.704, 1.356, 21.84], [9.89, 8.459, 18.832], [1.422, 7.845, 17.581], [4.71, 4.859, 21.849], [3.24, 8.354, 23.237], [7.011, 4.326, 17.564], [0.499, 4.72, 15.834], [8.488, 4.862, 23.229], [8.091, 8.499, 19.668], [5.822, 10.108, 22.129], [6.327, 9.256, 15.355], [6.219, 6.657, 14.973], [9.753, 3.184, 16.288], [1.984, 1.367, 21.652], [4.708, 8.356, 21.846], [0.587, 2.467, 19.755], [7.197, 6.614, 23.608], [9.386, 1.195, 14.453], [0.578, 6.613, 22.137], [5.826, 6.609, 22.134], [3.243, 4.856, 23.242], [8.008, 10.244, 14.608], [9.367, 5.92, 16.682], [1.292, 8.981, 14.652], [1.884, 3.19, 16.147], [5.031, 0.025, 16.58], [9.237, 0.861, 17.042], [9.032, 3.062, 13.707], [2.446, 5.22, 19.353], [7.682, 3.87, 14.946], [7.908, 5.777, 15.32], [0.693, 10.338, 20.011], [9.084, 8.465, 14.586], [6.741, 8.373, 18.349], [4.682, 3.001, 15.26], [0.463, 1.531, 15.84], [9.962, 1.133, 18.87], [1.544, 6.442, 15.257], [9.634, 9.847, 11.974], [1.042, 5.1, 17.862], [1.823, 1.146, 14.064], [2.88, 9.692, 13.742], [8.515, 6.298, 19.486], [0.182, 7.529, 14.15], [6.694, 1.467, 14.866], [3.765, 1.338, 17.586], [3.931, 8.126, 14.952]]}, "structure_after_r2SCAN": {"cell_angstrom": [10.5, 10.5, 29.0], "elements": "Si O O Si O O O O O O O O O O Si O O O O Si O Si O Si O O O Si O O Si O Si Si O O O O O Si O O Si Si Si Si Si O O O O O O Si Si O O O Si Si Si Si O O O O O O Si Si O O O O Hf O O Hf Hf O O Hf O O O O O Hf Hf O O Hf Hf O O Hf O O O O O Hf O O O Hf Hf Hf O O Hf O O O Hf O O O O O O O O Hf O Hf Hf Hf Hf O O O O O O O O Hf Hf Hf Hf O O O Sc O Sc Sc O Sc O O O O Sc Ta O O O O Sc O Ta O O O", "tags": "1001111100110100100000001010110110011001000101000001100100111100111110012212212222211111122211212111212122211212122211221122112121112212122211111111111111111111111111", "positions_angstrom": [[5.612, 5.245, 9.975], [6.033, 1.217, 6.372], [3.886, 8.082, 8.688], [5.074, 1.873, 14.055], [0.483, 1.795, 11.668], [0.353, 7.523, 12.13], [10.352, 0.411, 9.618], [7.11, 4.824, 10.359], [4.447, 2.524, 8.099], [1.002, 2.716, 5.336], [4.859, 2.255, 12.471], [8.448, 3.109, 11.746], [8.086, 0.843, 8.058], [1.499, 7.779, 9.827], [3.244, 1.565, 8.629], [6.092, 9.52, 7.905], [2.533, 3.349, 12.296], [9.304, 9.105, 8.107], [6.905, 5.936, 6.101], [1.547, 9.244, 5.939], [5.449, 5.414, 8.351], [9.769, 4.477, 8.568], [0.288, 3.91, 7.468], [2.596, 6.413, 6.062], [7.453, 8.094, 11.496], [10.462, 9.365, 5.66], [7.887, 10.236, 10.208], [6.982, 0.121, 7.075], [4.261, 0.478, 14.377], [4.548, 4.171, 10.614], [2.14, 1.703, 5.95], [0.237, 3.316, 13.762], [5.805, 8.054, 11.381], [4.805, 9.402, 8.876], [7.857, 9.764, 6.006], [8.771, 3.214, 9.012], [2.911, 8.059, 12.243], [8.753, 5.523, 7.878], [1.642, 5.239, 5.464], [3.823, 2.944, 11.373], [5.622, 3.816, 6.2], [9.032, 7.354, 6.043], [8.516, 5.862, 6.314], [8.055, 9.609, 11.672], [4.952, 2.414, 6.548], [0.228, 0.294, 11.182], [9.152, 8.893, 6.472], [4.192, 6.049, 6.043], [2.104, 0.169, 5.398], [2.278, 7.878, 5.357], [9.487, 4.816, 5.453], [3.17, 1.944, 10.223], [1.572, 9.902, 11.439], [5.515, 5.344, 6.715], [2.284, 7.912, 8.44], [5.277, 9.282, 10.431], [2.138, 6.531, 7.617], [2.01, 1.713, 7.586], [8.945, 10.404, 9.009], [1.62, 8.216, 11.361], [1.324, 2.445, 12.896], [8.495, 3.979, 10.434], [3.814, 0.082, 8.466], [1.738, 9.137, 7.543], [9.874, 4.951, 10.147], [7.308, 10.299, 12.89], [5.344, 6.645, 10.755], [3.205, 5.462, 17.056], [5.306, 8.114, 14.483], [0.465, 4.179, 5.878], [3.65, 2.209, 5.601], [5.337, 8.389, 12.889], [6.553, 10.265, 23.226], [1.305, 3.254, 23.243], [4.246, 8.59, 19.001], [1.305, 10.258, 23.231], [3.749, 6.751, 23.292], [1.002, 8.653, 19.078], [5.178, 3.254, 21.751], [8.993, 3.258, 23.289], [6.553, 3.261, 23.219], [-0.068, 10.259, 21.759], [8.994, 6.761, 23.283], [5.89, 1.412, 17.196], [2.66, 7.278, 18.933], [0.575, 0.817, 17.377], [7.968, 2.523, 18.427], [3.343, 3.389, 16.742], [7.259, 2.854, 16.352], [1.305, 6.761, 23.241], [3.749, 3.248, 23.287], [-0.065, 3.26, 21.768], [6.321, 5.139, 19.086], [5.503, 3.295, 19.657], [9.318, 5.008, 21.474], [2.6, 7.261, 16.389], [1.341, 8.506, 21.279], [2.559, 9.977, 19.284], [5.19, 10.343, 19.694], [2.597, 3.384, 18.787], [6.59, 8.508, 21.274], [9.628, 6.605, 17.93], [9.316, 8.51, 21.468], [7.912, 0.113, 19.357], [1.344, 5.011, 21.286], [7.848, 8.509, 22.856], [2.597, 1.501, 22.864], [6.317, 1.483, 19.148], [3.655, 8.927, 17.15], [6.591, 5.016, 21.27], [1.842, 1.43, 18.926], [3.748, 10.251, 23.29], [0.24, 6.736, 19.688], [8.994, 10.259, 23.282], [7.844, 1.509, 22.853], [6.588, 1.509, 21.268], [9.615, 5.774, 13.94], [5.173, 6.68, 19.637], [9.317, 1.512, 21.469], [4.061, 1.502, 21.468], [9.28, 8.564, 18.349], [0.842, 7.863, 17.204], [4.067, 5.005, 21.476], [2.597, 8.501, 22.865], [6.324, 4.372, 17.275], [0.08, 4.659, 15.554], [7.845, 5.008, 22.856], [7.541, 8.572, 19.311], [5.179, 10.254, 21.757], [6.075, 9.323, 15.316], [5.955, 6.724, 14.865], [9.358, 3.023, 15.937], [1.341, 1.513, 21.28], [4.065, 8.502, 21.474], [-0.016, 2.46, 19.228], [6.554, 6.76, 23.235], [9.396, 0.947, 14.202], [-0.065, 6.759, 21.764], [5.184, 6.755, 21.762], [2.6, 5.002, 22.87], [7.918, 10.201, 14.795], [8.866, 5.758, 16.34], [1.162, 8.979, 14.466], [1.602, 3.276, 15.919], [4.583, 0.064, 16.371], [8.51, 0.646, 16.659], [8.662, 2.745, 13.597], [1.908, 5.299, 19.018], [7.411, 4.022, 14.617], [7.722, 5.941, 14.712], [0.03, 10.406, 19.664], [8.869, 8.352, 14.556], [6.114, 8.589, 18.086], [4.547, 2.965, 15.149], [0.365, 1.522, 15.441], [9.368, 1.096, 18.399], [1.262, 6.385, 15.049], [9.644, 9.855, 11.949], [0.516, 5.142, 17.582], [1.756, 1.205, 13.86], [2.773, 9.652, 13.507], [7.91, 6.414, 19.071], [0.02, 7.546, 13.971], [6.661, 1.61, 14.582], [3.214, 1.39, 17.304], [3.702, 8.171, 14.822]]}, "run_times": ["melt and quench of 2 cells with the learned potential PET-MAD, 64 runs (166 atoms): 2,144 to 5,477 s each on 4 vCPUs (AMD EPYC, Intel Xeon).", "r²SCAN relaxation, 127 runs (166 atoms): 121 to 1,001 s each on 16 vCPUs (AMD EPYC, Intel Xeon).", "HSE06 single point, 4 runs (166 atoms): 422 to 528 s each on 16 vCPUs (AMD EPYC)."]}